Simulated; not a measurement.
{"formula": "RbYS2", "space_group": "R-3m", "property": "point defect", "of": {"defect": "Cr on Y's site"}, "method": {"name": "r²SCAN+rVV10 supercell at one k-point, searched from several starting structures in PBEsol, corrected for its size, and set against HSE06's band edges", "program": "VASP 6.6.1, with our DFT code for the band edges and the permittivity, and pydefect 0.10.1 for the correction", "known_error": "Twenty-nine levels of Ti to Cu, nearly all in tetrahedral semiconductors, were 0.2 eV from measured ones on average, but both in gaps of over 3.5 eV were 0.8 too high; formation energies were 0.5 eV off for Schottky and Frenkel pairs, nearly all in halides, and a like calculation of neutral oxygen vacancies was 0.8 eV off."}, "notes": ["Charges from +4 to −3 were calculated, in a supercell of 48 atoms whose images lie 11.4 Å apart. There, at one mean-value k-point, away from Γ, VASP relaxed 50 defect structures with PBEsol, and then, with r²SCAN+rVV10, the best at each charge that the defect held. A relaxation stops, often at its first step in the second functional, once it is predicted to gain under 4 meV more in the first or 8 meV in the second, and that gain is counted. One that runs out of steps may have up to 50 meV left. The size correction (after Kumagai and Oba) uses a static permittivity of 7.2 to 12.4 by axis.", "The remaining notes are on the crystal's structure and ground state.", "The gap in r²SCAN+rVV10 is typically 20 to 30% too narrow, by our tests."], "caution": "Some of these results are doubtful; see the notes after them.", "values": {"host_band_gap_eV": 3.27, "stable_charges": [2, 0, -1], "further_charges_may_be_stable": true, "transition_levels": [{"charges": "+2/0", "above_valence_band_eV": 0.2, "below_conduction_band_eV": 3.06}, {"charges": "0/-1", "above_valence_band_eV": 2.6, "below_conduction_band_eV": 0.66}], "formation_energy_with_fermi_level_at_valence_band_top_eV": {"+4": 1.29, "+3": 0.58, "+2": 0.37, "0": 0.77, "-1": 3.37, "-2": 6.95}, "formation_energy_with_fermi_level_in_mid_gap_eV": 0.77, "growth_for_these_energies": {"favours_the_defect": "most", "chemical_potentials_from_elements_at_0_K_eV": {"Cr": 0.0, "Y": -3.76}, "in_equilibrium_with": ["solid RbCrS₂ (structure by analogy)"]}, "unpaired_electrons": {"+2": 3, "0": 3, "-1": 4}, "capture_of_a_carrier": {"charge_before": -1, "captures": "hole", "zero_phonon_line_eV": 2.6, "relaxation_energy_eV": 0.7, "mean_phonon_energy_meV": 26, "huang_rhys_factor": 27.4, "classical_barrier_to_nonradiative_capture_eV": 1.28, "emission_peak_if_radiative_eV": 1.9, "emission_width_at_300_K_eV": 0.47}}, "structure": {"cell": {"a": 4.046, "c": 22.828}, "sites": [["Rb", "3a", 0, 0, 0], ["Y", "3b", 0, 0, 0.5], ["S", "6c", 0, 0, 0.2313]], "relaxed_in": "r²SCAN+rVV10", "starting_structure": "a measured one from the Crystallography Open Database"}, "ground_state": {"method": "r²SCAN+rVV10", "program": "our DFT code", "energy_above_hull_meV_per_atom": 0, "magnetic_order": "none"}, "notes_on_the_results": {"notes": ["Aligned by the mean electrostatic potential, HSE06's valence-band top lies 0.37 eV below r²SCAN+rVV10's, and its conduction-band bottom 0.24 eV above r²SCAN+rVV10's, whose gap is 2.66 eV with the supercell's settings. Unless it is said below, a deep level stays put while those edges move, so its depth changes by that edge's shift.", "The level (+2/0) takes more than one electron at once, but there the charge +1 lies 0.05 eV higher, so near that a negative U isn't shown.", "At a charge of +2, with three unpaired electrons and 94% of the atoms' spin on one Cr, it has 6 S at 2.38 to 2.57 Å, where Y had 6 S at 2.76 Å, and lies 0.4 Å off the site, and 2 S atoms have moved 0.8 Å towards the defect's site, and two S have formed a bond of 2.12 Å. At a charge of 0, with three unpaired electrons and 93% of the atoms' spin on one Cr, it has 6 S at 2.55 Å, where Y had 6 S at 2.76 Å. At a charge of −1, with four unpaired electrons and 96% of the atoms' spin on one Cr, it has 6 S at 2.56 to 2.76 Å, where Y had 6 S at 2.76 Å.", "At a charge of −1 the defect can capture a hole from the valence-band top, which frees 2.60 eV. The atoms then move, by 2.9 amu^½ Å in mass-weighted distance, and give 0.70 eV to phonons, so the emission peaks at 1.90 eV. Of that relaxation, 0.22 eV is the correction for the cell's size, mostly for the ions' polarisation beyond it. The motion and its forces are only those within the cell. By the forces that set off that motion, the phonons' mean energy is 26 meV, and so the Huang–Rhys factor is 27. That makes the band 0.32 eV wide at half its height in the cold, and 0.47 eV at 300 K. The two states' parabolas cross 1.3 eV up, which is the classical barrier to capture without light. Any error in HSE06's gap passes into these energies. Stiff modes rule the phonons' mean energy, so the Huang–Rhys factor is a lower bound. This isn't the light of a transition within Cr's own d or f shells, which wasn't calculated. In our tests in GaN, this method's emission peaks were 0.15 to 0.9 eV too low.", "At a charge of +1 and −1 at least one starting structure didn't settle, or rearranged the whole cell, and is left out. Where Cr has a partly filled d or f shell, its levels are less sure, since r²SCAN misplaces such a shell. That near the valence-band top, and at so high a charge, (+2/0) may not lie in the gap at all, given the error of the correction for the cell's size.", "These numbers aren't settled, and are only for information. With the Fermi level at the valence-band top, the formation energy came out at 0.62 eV at a charge of +1.", "With the Fermi level at the valence-band top, the formation energy is 13.31 eV at a charge of −3. By these runs that charge is never stable, and in a larger cell the defect may not keep it.", "At a charge of +4 and +3, where it isn't stable, the last carriers may be the band's own, which only so small a cell holds near the defect. The size correction reaches 2.5 eV, so the energy at a charge of +4 is less sure. The level (+2/0) lies inside r²SCAN's own valence band, and would leave the gap if it moved with that edge to HSE06's. Only the nearest neighbours are listed, so longer bonds may be left out. HSE06 often makes so wide a gap too narrow, by a few tenths of an eV or, in the widest, by over 2 eV, so levels may lie further from one edge or both than is given, and one just inside the true gap may be missed. The edges' error also passes into the formation energies of charged states, and of those with a shallow or localised carrier."]}, "run_times": {"this_property": ["Our DFT code, r²SCAN single point, 2 runs (4 atoms): 4 s (100 k-points) and 6 s (392 k-points) on 4 vCPUs (AMD EPYC).", "Our DFT code, r²SCAN single point with band energies, 2 runs (4 atoms, 100 k-points): 4 s (bands at 8 k-points) and 6 s (bands at 68 k-points) on 4 vCPUs (AMD EPYC).", "Our DFT code, HSE06 single point (4 atoms, 100 k-points): 10 s on 16 vCPUs (AMD EPYC).", "Our DFT code, r²SCAN single point with band energies (4 atoms, 196 k-points, bands at 4 k-points): 5 s on 4 vCPUs (AMD EPYC).", "Our DFT code, r²SCAN DFPT Γ-point phonons, permittivity and Born charges with their ground state (4 atoms, 100 k-points, further k-points of its own for the field's response): 23 s on 4 vCPUs (AMD EPYC).", "pydefect, finite-size charge corrections, 53 runs: 2 to 3 s each on 4 vCPUs (AMD EPYC), summing to 2.0 min.", "Its runs, timed or not, include those on the perfect crystal, and any on an element, but not those behind its hull of competing phases."]}}